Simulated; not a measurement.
{"formula": "Tl2YGaCl6", "space_group": "R-3", "property": "relaxed structure and formation energy", "method": {"name": "r²SCAN+rVV10", "program": "our DFT code"}, "notes": ["A learned potential took the relaxation's first steps, and DFT finished it. No distortion of lower symmetry was looked for, except any that an order of spins or orbitals brings, so the crystal may be unstable against one.", "The values with spin–orbit coupling rest on a further run, with no atom moved. All the others leave it out. In our tests on six compounds, our DFT code and VASP differed by 0.01 eV per atom on average in the coupling's effect on the formation energy.", "The hull is built from a list of measured and predicted phases of these elements, in the same method. Most of those were relaxed by a learned potential and then loosely by DFT, which in a few left the potential's cell as it was.", "In our tests the cohesive energies of 22 transition metals missed by 0.4 eV per atom on average, and a compound carries its elements' errors in proportion.", "Without spin–orbit coupling, which lowers free atoms of Tl, Pb, Bi and Po, the cohesive energy is too high.", "Our list of phases has no other structure of this formula, so none was compared.", "The gap of a halide in r²SCAN+rVV10 is typically 25 to 35% too narrow, by our tests.", "With spin–orbit coupling a gap in r²SCAN+rVV10 is usually too narrow, so it needn't be nearer the real one than the gap without."], "caution": "Some of these results are doubtful; see the notes after them.", "values": {"formation_energy_eV_per_atom": -1.713, "energy_above_hull_meV_per_atom": 90, "cohesive_energy_eV_per_atom": 3.71, "band_gap_eV": 3.07, "gap_is_direct": true, "least_direct_gap_eV": 3.07, "density_g_per_cm3": 4.35, "volume_Å3_per_atom": 29.79, "magnetic_order": "none", "formation_energy_with_spin_orbit_eV_per_atom": -1.675, "band_gap_with_spin_orbit_eV": 2.91, "least_direct_gap_with_spin_orbit_eV": 2.91, "dimensions_of_bonding": 3, "is_polar": false, "nearest_neighbours_Å": {"Y–Cl": 2.62, "Ga–Cl": 2.93, "Tl–Cl": 3.17}, "neighbours": {"Tl": "6 Cl (3 at 3.17 and 3 at 3.41 Å) [3 more Cl at 3.95 Å]", "Y": "6 Cl at 2.62 Å [YCl₆ octahedron]", "Ga": "6 Cl at 2.93 Å [GaCl₆ octahedron, angles 78 to 102°]", "Cl": "1 Y at 2.62 Å, 1 Ga at 2.93 Å and 2 Tl at 3.17 and 3.41 Å"}, "lowest_mixture_of_other_formulas": [{"formula": "Tl2YCl5", "space_group": "Pnma", "share_of_atoms": 0.622, "formation_energy_eV_per_atom": -2.012, "structure_is_from": "Alexandria"}, {"formula": "TlGaCl4", "space_group": "Pnma", "share_of_atoms": 0.2, "formation_energy_eV_per_atom": -1.405, "structure_is_from": "the Materials Project"}, {"formula": "TlY2Cl7", "space_group": "P2_1/c", "share_of_atoms": 0.111, "formation_energy_eV_per_atom": -2.433, "structure_is_by_analogy": true}, {"formula": "Ga", "share_of_atoms": 0.067}], "energy_above_that_mixture_meV_per_atom": 90}, "structure": {"cell": {"a": 7.837, "c": 16.806}, "sites": [["Tl", "6c", 0, 0, 0.2478], ["Y", "3a", 0, 0, 0], ["Ga", "3b", 0, 0, 0.5], ["Cl", "18f", 0.0375, 0.4215, 0.7565]], "relaxed_in": "r²SCAN+rVV10", "before_relaxation": {"source": "a calculated one from the Alexandria database", "space_group": "R3", "cell": {"a": 7.719, "c": 19.299}, "sites": [["Tl", "3a", 0, 0, 0], ["Tl", "3a", 0, 0, 0.4926], ["Y", "3a", 0, 0, 0.7092], ["Ga", "3a", 0, 0, 0.2168], ["Cl", "9b", 0.0148, 0.419, 0.449], ["Cl", "9b", 0.0902, 0.7196, 0.2902]]}}, "notes_on_the_results": {"notes": ["The crystal's relaxation moved far from the starting structure.", "The crystal's relaxation began in space group R3 with 10 atoms in the primitive cell, and ended within 0.03 Å of the higher symmetry of space group R-3.", "Through its 6 Cl, Tl shares a face with 1 Y, edges with 3 Tl and 3 Ga, and corners with 3 Y. Through its 6 Cl, Y shares faces with 2 Tl, and corners with 6 Tl and 6 Ga. Through its 6 Cl, Ga shares edges with 6 Tl, and corners with 6 Y.", "The formation energy is relative to hcp Tl, hcp Y (ferromagnetic in r²SCAN+rVV10, unlike the real metal; the moments lower that metal by about 40 meV per Y atom), α-Ga and Cl₂ molecules.", "No moments survive from a start with parallel spins.", "The band gap is direct, at the zone-boundary point k = (0, 0, 1.5). Here k is in the reciprocal axes of the conventional cell."], "on_the_method": {"known_error": "On compounds with a large volume per atom in our tests, it missed measured formation enthalpies by 0.06 eV per atom and volumes by 1.7% on average. Its competing phases and elements may have used any of our builds. Put on one zero, their energies agreed within 0.13 meV per atom in nine of ten, but about one magnetic run in fifty ended in another state."}}, "run_times": {"relaxation_and_ground_state": ["The learned potential PET-MAD, first guess at the structure, which DFT may not use (10 atoms): 17 s on 4 vCPUs (AMD EPYC).", "Our DFT code, r²SCAN+rVV10 single point, 2 runs (10 atoms, 3×3×3 k-mesh): 9 s and 15 s (spin-polarised) on 4 vCPUs (Intel Xeon).", "Our DFT code, r²SCAN+rVV10 relaxation (10 atoms, 3×3×3 k-mesh, 10 steps): 25 s on 4 vCPUs (Intel Xeon).", "Our DFT code, r²SCAN+rVV10 relaxation, 2 runs (10 atoms, 2 steps): 6 s (50 k-points) and 15 s (5×5×5 k-mesh) on 16 vCPUs.", "Our DFT code, r²SCAN+rVV10 single point with band energies (10 atoms, 50 k-points, bands at 47 k-points): 9 s on 16 vCPUs (Intel Xeon).", "Our DFT code, r²SCAN+rVV10 single point with band energies (10 atoms, 50 k-points, bands at 25 k-points): 16 s on 4 vCPUs (Intel Xeon).", "Our DFT code, r²SCAN+rVV10+SOC single point with band energies, 2 runs (10 atoms, 3×3×3 k-mesh): 8 s (with a search for the band edges over many further k-points) and 14 s (bands at 9 k-points) on 16 vCPUs (Intel Xeon).", "Together these used 19 vCPU-minutes."]}}